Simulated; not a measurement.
{"formula": "MgNi5Sb", "space_group": "P4/mmm", "property": "magnetocrystalline anisotropy and orbital moments", "method": {"name": "r²SCAN with spin–orbit coupling, in the projected form, by second variation, summed by tetrahedra, without the spins' canting", "program": "dft", "known_error": "On 20 ferromagnetic metals in our tests, given their measured structures and orders, it had the measured easy direction for 16 and the anisotropy constant within a factor of two for 10, but another order can reverse its sign. r²SCAN has no unique form for spins that can tilt. On 60 random magnets with small cells, in the DFT code but with smearing, older PAW data and coarser k-meshes, the spin–orbit part in its multicollinear form, which we trust less, differed from the projected form's by a median of 21%, and had the other sign for 6."}, "notes": ["The anisotropy is for 0 K, and includes the dipolar energy. We haven't tested the orbital moments against measurements."], "caution": "The crystal's structure or ground state is in some doubt; see the notes after the results.", "structure": {"cell": {"a": 3.622, "c": 7.115}, "sites": [["Mg", "1a", 0, 0, 0], ["Ni", "1c", 0.5, 0.5, 0], ["Ni", "4i", 0, 0.5, 0.2509], ["Sb", "1d", 0.5, 0.5, 0.5]], "relaxed_in": "r²SCAN", "starting_structure": "a calculated one from the Open Quantum Materials Database"}, "values": {"anisotropy_constant_MJ_per_m3": 0.29, "anisotropy_energy_meV_per_magnetic_atom": 0.034, "easy_axis": "c", "direction_is_clear_of_the_k_point_error": true, "orbital_moments_μB": {"spins along c": {"Ni1": 0.031, "Ni2": 0.019}, "spins along a": {"Ni1": 0.034, "Ni2": 0.013}}}, "ground_state": {"method": "r²SCAN", "program": "dft", "energy_above_hull_meV_per_atom": 163, "magnetic_order": "antiferromagnetic", "kind_of_order_is_decided_in_this_method": false}, "notes_on_the_results": {"notes": ["In the calculated order, spins are parallel out to 2.56 Å, and opposed in all of the Ni2–Ni2 pairs at 3.55 Å and in none at 3.57 Å. An element's sites are numbered as they come in the structure. The real crystal's pattern can be another.", "Spin–orbit coupling is added to the collinear state by second variation. In r²SCAN the spin moments within atomic spheres are Ni1 ±0.40, Ni2 ±0.24 μB.", "The easy axis is c. Spins at right angles to it, along a, cost 0.0340 meV per magnetic atom more, so K = 0.292 MJ/m³, to within about 0.031 from the k-points and how they are summed.", "In meV per magnetic atom, the energy along a less that along c is made of +0.0279 from spin–orbit coupling in second variation with smearing, +0.0071 from removing the smearing and −0.0010 from the dipolar fields between the atoms (without a sample's shape). Half the change in each element's spin–orbit energy is Mg +0.0000, Ni +0.0295, Sb −0.0029. That splits what two elements cause together equally between them, and would add up to the first part if second order were exact.", "Orbital moments are means over a site's atoms, projected on orthogonalised (Löwdin) atomic orbitals, in second variation, and positive where parallel to the atom's spin.", "The dipolar part is summed over the spin density of the run without spin–orbit coupling. It leaves out each atom's field on itself, taking an atom to be all the points that lie nearest to it.", "In its projected form, r²SCAN sees the spin density only along the direction that is being tested, so a tilt of the spins away from that direction has no exchange field. Symmetry lets the spins cant when they lie along some of these directions. The projected form leaves out the energy of that canting, which can exceed the whole anisotropy, and reverse its sign.", "The finest k-mesh has 1,600 points. The directions' energies are summed on it by tetrahedra, which have no smearing but converge more slowly with the k-mesh. The density, the spin and orbital moments and the elements' shares have a Gaussian smearing of 0.1 eV. The PAW data and the cutoff, of 528 eV, are the defaults of the DFT code.", "The remaining notes are on the crystal's structure and ground state.", "The magnetic order is undecided, since the lowest states are too close to rank with confidence. DFT often gives a metal weak moments that the real one lacks, so this one's may not be real."]}, "run_times": {"this_property": ["r²SCAN single point (14 atoms, 200 k-points, spin-polarised): 24 s on 4 vCPUs (Intel Xeon).", "NumPy and SciPy, dipolar sum over the spin density: 6 s on 4 vCPUs (Intel Xeon).", "r²SCAN single point with force-theorem magnetic anisotropy, continued from the converged state (14 atoms, 200 k-points, 1,600-point k-mesh for the non-self-consistent bands, spin-polarised): 5.0 min on 4 vCPUs (Intel Xeon).", "Together these used 22 vCPU-minutes."]}}